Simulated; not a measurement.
{"formula": "AgTiF5", "space_group": "Immm", "property": "orbital make-up of the electronic states", "method": {"name": "r²SCAN, with Löwdin's projections of the states", "program": "our DFT code", "known_error": "In our tests on 61 crystals, our DFT code and VASP agreed within 0.05 eV on a centre and 1 point on a share nine times in ten, but another choice of orbitals often changes a share by 10 to 60% of itself, and typically moves a centre by 0.1 eV, or by 0.3 for an early metal's d and 0.7 for a metal's p."}, "notes": ["Our DFT code projects the states on free atoms' orbitals, made orthogonal by Löwdin's method, and our own script averages over energy, so counts and shares are approximate.", "A shell's centre is the mean energy of the middle 80% of its filled states, over all its element's atoms, and its marks are the means around their 10% and 90% points. Its count includes its share of the bonds, so a formally empty shell has one too.", "What a shell has below the lowest energy that is counted, as in the 2s bands of N, O and F, is left out, so its count can be short.", "Energies are from the valence-band top, and states are counted down to −12 eV. A shell may have gaps between its marks, so its centre is a mean and needn't be a level. Weight in a distant band can pull a mark far out, and the centre too.", "The shares of the highest filled and the lowest empty state are means over any states that are degenerate with them. Those within 0.3 eV can differ, since a flatter band nearby can outweigh that state.", "The rest of the states lies in shells that aren't named, such as most elements' outer s, or in no orbital, as between the atoms. Most metals' empty p shells aren't projected on, so their neighbours' counts and shares take in part of that weight.", "The remaining notes are on the crystal's structure and ground state.", "r²SCAN puts Cu's and Ag's filled d levels too high, so such a compound's gap is typically 1 to 2 eV too narrow, and can close."], "values": {"filled_shells": {"Ag 4d": {"electrons_per_atom": 9.9, "centre_eV": -0.75, "lower_mark_eV": -2.0, "upper_mark_eV": -0.2}, "Ti 3d": {"electrons_per_atom": 1.7, "centre_eV": -5.58, "lower_mark_eV": -6.7, "upper_mark_eV": -3.1}, "F 2p": {"electrons_per_atom": 5.5, "centre_eV": -4.53, "lower_mark_eV": -6.1, "upper_mark_eV": -3.3}}, "shares_within_0.3_eV_of_the_valence_band_top_percent": {"Ag 4d": 85, "F 2p": 12, "Ti 3d": 2, "the rest": 2}, "shares_within_0.3_eV_of_the_conduction_band_bottom_percent": {"Ti 3d": 84, "F 2p": 13, "Ag 4d": 1, "the rest": 2}, "shares_of_the_highest_filled_state_percent": {"Ag 4d": 83, "F 2p": 16, "the rest": 1}, "shares_of_the_lowest_empty_state_percent": {"Ti 3d": 88, "F 2p": 11, "the rest": 1}}, "structure": {"cell": {"a": 3.897, "b": 6.775, "c": 8.36}, "sites": [["Ag", "2a", 0, 0, 0], ["Ti", "2c", 0.5, 0.5, 0], ["F", "2d", 0.5, 0, 0.5], ["F", "4h", 0, 0.274, 0.5], ["F", "4i", 0, 0, 0.281]], "relaxed_in": "r²SCAN", "starting_structure": "a calculated one from the Alexandria database"}, "ground_state": {"method": "r²SCAN", "program": "our DFT code", "energy_above_hull_meV_per_atom": 5, "magnetic_order": "none"}, "run_times": {"this_property": ["Our DFT code, r²SCAN single point with density of states (7 atoms, 8×8×8 k-mesh, 16×16×16 k-mesh for the density of states): 18 s on 16 vCPUs (AMD EPYC)."]}}